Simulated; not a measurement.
{"material": "amorphous P₀.₈Al₀.₂O₁.₆₇N₀.₄₂ on GaN", "family": "amorphous insulators on GaN and silicon carbide", "design": {"channel": "GaN", "host": "P", "guest": "Al", "share": 0.2, "nitrogen": 0.2}, "what": "one periodic stack of amorphous P₀.₈Al₀.₂O₁.₆₇N₀.₄₂ and GaN(0001), with two interfaces", "formula": "Al8Ga120H18N138O74P32", "method": "Quenched from the melt with the learned potential PET-MAD, and partly relaxed in r²SCAN with the channel's inner planes held. The barriers use this stack's line-up, HSE06 edges for the channel, and dielectric-dependent PBE0 edges for the vibrating glass. The channel is two mirrored halves, whose backs are capped with hydrogen and face each other across a gap.", "check_against_measurements": {"summary": "Barriers for holes were compared with 18 photoemission values from three groups, mostly of simple oxides on GaN. A change of insulator within one group's values was 0.63 eV off, against 1.03 eV for predicting no change, but among the metal oxides alone it was hardly better than predicting no change. Barriers for electrons failed the same check (1.6 eV off, no better than no change), and oxynitrides, the interface's own dipole and the other properties are unchecked.", "properties": {"barrier for holes": {"bar": "missed, with an error in a change of 0.63 eV, where 0.5 was allowed and predicting no change gives 1.03", "least_change_taken_as_resolved": "0.65 eV"}}, "failed": {"barrier for electrons": "an error in a change of 1.63 eV, against a bar of 0.50 and 1.60 for predicting no change"}}, "known_limit": "Against 12 measured cases on GaN and SiC, ten of this method's conduction edges were within about 0.8 eV, as often high as low. MgO's was about 3 eV too low, and that of an oxide of Al and Ti 1.5 eV too high. So a change in the barrier for electrons between insulators was no better than predicting none.", "caveats": ["By our own rule, a cell is partly crystallised if its cations' strongest Bragg peak is over half a perfect crystal's. Glassy ones have 0.15 to 0.4 of it, and some lie between.", "The hybrid's gaps of these glasses can miss those of real films by about 2 eV either way. Silica's is 9.9 eV against a measured 8.9 (Afanas'ev and Stesmans, 2000), and MgO's barriers on GaN are 2.3 eV for holes and 0.1 for electrons, against a measured 1.2 and 2.8 (Supardan and colleagues, 2019)."], "quench_ps": 13.8, "partly_crystallised": false, "strongest_bragg_peak_of_the_cations": 0.247, "barriers_ev": {"electrons": null, "holes": null}, "r2scan_gap_at_one_k_point_ev": 0.079, "largest_force_left_ev_angstrom": 0.513, "structure_from_learned_potential": {"lattice_angstrom": [[9.567, 5.524, 0.0], [-9.567, 5.524, 0.0], [0.0, 0.0, 49.794]], "sites_fractional": [["Ga", 0.0086, 0.5071, 0.565], ["Ga", 0.1692, 0.8346, 0.5608], ["Ga", 0.0014, 0.0003, 0.5617], ["Ga", 0.1681, 0.3365, 0.5572], ["Ga", 0.3352, 0.6679, 0.5646], ["Ga", 0.3357, 0.1657, 0.5617], ["Ga", 0.5036, 0.5065, 0.5602], ["Ga", 0.6789, 0.8459, 0.5658], ["Ga", 0.5012, 0.0001, 0.5627], ["Ga", 0.67, 0.3371, 0.5652], ["Ga", 0.8331, 0.6723, 0.5635], ["Ga", 0.842, 0.1679, 0.5652], ["N", 0.1694, 0.6686, 0.55], ["N", 0.3365, 0.0015, 0.5485], ["N", 0.1703, 0.1696, 0.5505], ["N", 0.3355, 0.5014, 0.5492], ["N", 0.5055, 0.8345, 0.5522], ["N", 0.5044, 0.3347, 0.5513], ["N", 0.6706, 0.6763, 0.55], ["N", 0.8377, 0.005, 0.549], ["N", 0.6728, 0.1711, 0.5534], ["N", 0.8366, 0.5024, 0.5533], ["N", 0.001, 0.8324, 0.5502], ["N", 0.0017, 0.339, 0.551], ["Ga", 0.1671, 0.6665, 0.5111], ["Ga", 0.3338, 0.9996, 0.5102], ["Ga", 0.1668, 0.1657, 0.5103], ["Ga", 0.3345, 0.5017, 0.51], ["Ga", 0.5014, 0.833, 0.5121], ["Ga", 0.5011, 0.3331, 0.5111], ["Ga", 0.6683, 0.67, 0.5111], ["Ga", 0.8327, 0.9999, 0.5109], ["Ga", 0.6678, 0.1672, 0.5121], ["Ga", 0.834, 0.5005, 0.5121], ["Ga", 0.9998, 0.8327, 0.5109], ["Ga", 0.9982, 0.3338, 0.5109], ["N", 0.0, 0.5, 0.4985], ["N", 0.1667, 0.8333, 0.4985], ["N", 0.0, 0.0, 0.4985], ["N", 0.1667, 0.3333, 0.4985], ["N", 0.3333, 0.6667, 0.4985], ["N", 0.3333, 0.1667, 0.4985], ["N", 0.5, 0.5, 0.4985], ["N", 0.6667, 0.8333, 0.4985], ["N", 0.5, 0.0, 0.4985], ["N", 0.6667, 0.3333, 0.4985], ["N", 0.8333, 0.6667, 0.4985], ["N", 0.8333, 0.1667, 0.4985], ["Ga", 0.0, 0.5, 0.4592], ["Ga", 0.1667, 0.8333, 0.4592], ["Ga", 0.0, 0.0, 0.4592], ["Ga", 0.1667, 0.3333, 0.4592], ["Ga", 0.3333, 0.6667, 0.4592], ["Ga", 0.3333, 0.1667, 0.4592], ["Ga", 0.5, 0.5, 0.4592], ["Ga", 0.6667, 0.8333, 0.4592], ["Ga", 0.5, 0.0, 0.4592], ["Ga", 0.6667, 0.3333, 0.4592], ["Ga", 0.8333, 0.6667, 0.4592], ["Ga", 0.8333, 0.1667, 0.4592], ["N", 0.1667, 0.6667, 0.4463], ["N", 0.3333, 1.0, 0.4463], ["N", 0.1667, 0.1667, 0.4463], ["N", 0.3333, 0.5, 0.4463], ["N", 0.5, 0.8333, 0.4463], ["N", 0.5, 0.3333, 0.4463], ["N", 0.6667, 0.6667, 0.4463], ["N", 0.8333, 1.0, 0.4463], ["N", 0.6667, 0.1667, 0.4463], ["N", 0.8333, 0.5, 0.4463], ["N", 0.0, 0.8333, 0.4463], ["N", 1.0, 0.3333, 0.4463], ["Ga", 0.1667, 0.6667, 0.407], ["Ga", 0.3333, 1.0, 0.407], ["Ga", 0.1667, 0.1667, 0.407], ["Ga", 0.3333, 0.5, 0.407], ["Ga", 0.5, 0.8333, 0.407], ["Ga", 0.5, 0.3333, 0.407], ["Ga", 0.6667, 0.6667, 0.407], ["Ga", 0.8333, 1.0, 0.407], ["Ga", 0.6667, 0.1667, 0.407], ["Ga", 0.8333, 0.5, 0.407], ["Ga", 0.0, 0.8333, 0.407], ["Ga", 1.0, 0.3333, 0.407], ["N", 0.0, 0.5, 0.3941], ["N", 0.1667, 0.8333, 0.3941], ["N", 0.0, 0.0, 0.3941], ["N", 0.1667, 0.3333, 0.3941], ["N", 0.3333, 0.6667, 0.3941], ["N", 0.3333, 0.1667, 0.3941], ["N", 0.5, 0.5, 0.3941], ["N", 0.6667, 0.8333, 0.3941], ["N", 0.5, 0.0, 0.3941], ["N", 0.6667, 0.3333, 0.3941], ["N", 0.8333, 0.6667, 0.3941], ["N", 0.8333, 0.1667, 0.3941], ["Ga", 0.0, 0.5, 0.3548], ["Ga", 0.1667, 0.8333, 0.3548], ["Ga", 0.0, 0.0, 0.3548], ["Ga", 0.1667, 0.3333, 0.3548], ["Ga", 0.3333, 0.6667, 0.3548], ["Ga", 0.3333, 0.1667, 0.3548], ["Ga", 0.5, 0.5, 0.3548], ["Ga", 0.6667, 0.8333, 0.3548], ["Ga", 0.5, 0.0, 0.3548], ["Ga", 0.6667, 0.3333, 0.3548], ["Ga", 0.8333, 0.6667, 0.3548], ["Ga", 0.8333, 0.1667, 0.3548], ["N", 0.1667, 0.6667, 0.342], ["N", 0.3333, 1.0, 0.342], ["N", 0.1667, 0.1667, 0.342], ["N", 0.3333, 0.5, 0.342], ["N", 0.5, 0.8333, 0.342], ["N", 0.5, 0.3333, 0.342], ["N", 0.6667, 0.6667, 0.342], ["N", 0.8333, 1.0, 0.342], ["N", 0.6667, 0.1667, 0.342], ["N", 0.8333, 0.5, 0.342], ["N", 0.0, 0.8333, 0.342], ["N", 1.0, 0.3333, 0.342], ["H", 0.3333, 1.0, 0.3215], ["H", 0.1667, 0.1667, 0.3215], ["H", 0.3333, 0.5, 0.3215], ["H", 0.5, 0.8333, 0.3215], ["H", 0.6667, 0.6667, 0.3215], ["H", 0.6667, 0.1667, 0.3215], ["H", 0.8333, 0.5, 0.3215], ["H", 0.0, 0.8333, 0.3215], ["H", 1.0, 0.3333, 0.3215], ["Ga", 0.0108, 0.4993, 0.9984], ["Ga", 0.1699, 0.8386, 0.0033], ["Ga", 0.0001, 0.994, 0.0056], ["Ga", 0.1757, 0.3289, 0.0001], ["Ga", 0.3331, 0.668, 0.0006], ["Ga", 0.3313, 0.1836, 0.0008], ["Ga", 0.4994, 0.5037, 0.9952], ["Ga", 0.6683, 0.8314, 0.0024], ["Ga", 0.5032, 0.0031, 0.9985], ["Ga", 0.664, 0.334, 0.9978], ["Ga", 0.8315, 0.6623, 0.0026], ["Ga", 0.8427, 0.1669, 0.0009], ["N", 0.1678, 0.6698, 0.0132], ["N", 0.3401, 0.0122, 0.0113], ["N", 0.1592, 0.1582, 0.0164], ["N", 0.3365, 0.5037, 0.0121], ["N", 0.5017, 0.836, 0.0118], ["N", 0.5053, 0.3423, 0.0123], ["N", 0.6646, 0.664, 0.0137], ["N", 0.834, 0.9981, 0.0139], ["N", 0.6725, 0.1693, 0.0105], ["N", 0.838, 0.4951, 0.0108], ["N", 0.9978, 0.828, 0.0147], ["N", 0.0078, 0.3324, 0.013], ["Ga", 0.1663, 0.6658, 0.0525], ["Ga", 0.3355, 0.003, 0.0519], ["Ga", 0.1665, 0.1666, 0.0543], ["Ga", 0.335, 0.5006, 0.0516], ["Ga", 0.4997, 0.8336, 0.0521], ["Ga", 0.5017, 0.3362, 0.0516], ["Ga", 0.6649, 0.6648, 0.0524], ["Ga", 0.833, 0.0001, 0.0534], ["Ga", 0.6673, 0.1677, 0.0514], ["Ga", 0.8341, 0.4981, 0.0515], ["Ga", 0.9993, 0.832, 0.0538], ["Ga", 0.0018, 0.3336, 0.0521], ["N", 0.0, 0.5, 0.065], ["N", 0.1667, 0.8333, 0.065], ["N", 0.0, 0.0, 0.065], ["N", 0.1667, 0.3333, 0.065], ["N", 0.3333, 0.6667, 0.065], ["N", 0.3333, 0.1667, 0.065], ["N", 0.5, 0.5, 0.065], ["N", 0.6667, 0.8333, 0.065], ["N", 0.5, 0.0, 0.065], ["N", 0.6667, 0.3333, 0.065], ["N", 0.8333, 0.6667, 0.065], ["N", 0.8333, 0.1667, 0.065], ["Ga", 0.0, 0.5, 0.1043], ["Ga", 0.1667, 0.8333, 0.1043], ["Ga", 0.0, 0.0, 0.1043], ["Ga", 0.1667, 0.3333, 0.1043], ["Ga", 0.3333, 0.6667, 0.1043], ["Ga", 0.3333, 0.1667, 0.1043], ["Ga", 0.5, 0.5, 0.1043], ["Ga", 0.6667, 0.8333, 0.1043], ["Ga", 0.5, 0.0, 0.1043], ["Ga", 0.6667, 0.3333, 0.1043], ["Ga", 0.8333, 0.6667, 0.1043], ["Ga", 0.8333, 0.1667, 0.1043], ["N", 0.1667, 0.6667, 0.1172], ["N", 0.3333, 1.0, 0.1172], ["N", 0.1667, 0.1667, 0.1172], ["N", 0.3333, 0.5, 0.1172], ["N", 0.5, 0.8333, 0.1172], ["N", 0.5, 0.3333, 0.1172], ["N", 0.6667, 0.6667, 0.1172], ["N", 0.8333, 1.0, 0.1172], ["N", 0.6667, 0.1667, 0.1172], ["N", 0.8333, 0.5, 0.1172], ["N", 0.0, 0.8333, 0.1172], ["N", 1.0, 0.3333, 0.1172], ["Ga", 0.1667, 0.6667, 0.1565], ["Ga", 0.3333, 1.0, 0.1565], ["Ga", 0.1667, 0.1667, 0.1565], ["Ga", 0.3333, 0.5, 0.1565], ["Ga", 0.5, 0.8333, 0.1565], ["Ga", 0.5, 0.3333, 0.1565], ["Ga", 0.6667, 0.6667, 0.1565], ["Ga", 0.8333, 1.0, 0.1565], ["Ga", 0.6667, 0.1667, 0.1565], ["Ga", 0.8333, 0.5, 0.1565], ["Ga", 0.0, 0.8333, 0.1565], ["Ga", 1.0, 0.3333, 0.1565], ["N", 0.0, 0.5, 0.1693], ["N", 0.1667, 0.8333, 0.1693], ["N", 0.0, 0.0, 0.1693], ["N", 0.1667, 0.3333, 0.1693], ["N", 0.3333, 0.6667, 0.1693], ["N", 0.3333, 0.1667, 0.1693], ["N", 0.5, 0.5, 0.1693], ["N", 0.6667, 0.8333, 0.1693], ["N", 0.5, 0.0, 0.1693], ["N", 0.6667, 0.3333, 0.1693], ["N", 0.8333, 0.6667, 0.1693], ["N", 0.8333, 0.1667, 0.1693], ["Ga", 0.0, 0.5, 0.2086], ["Ga", 0.1667, 0.8333, 0.2086], ["Ga", 0.0, 0.0, 0.2086], ["Ga", 0.1667, 0.3333, 0.2086], ["Ga", 0.3333, 0.6667, 0.2086], ["Ga", 0.3333, 0.1667, 0.2086], ["Ga", 0.5, 0.5, 0.2086], ["Ga", 0.6667, 0.8333, 0.2086], ["Ga", 0.5, 0.0, 0.2086], ["Ga", 0.6667, 0.3333, 0.2086], ["Ga", 0.8333, 0.6667, 0.2086], ["Ga", 0.8333, 0.1667, 0.2086], ["N", 0.1667, 0.6667, 0.2215], ["N", 0.3333, 1.0, 0.2215], ["N", 0.1667, 0.1667, 0.2215], ["N", 0.3333, 0.5, 0.2215], ["N", 0.5, 0.8333, 0.2215], ["N", 0.5, 0.3333, 0.2215], ["N", 0.6667, 0.6667, 0.2215], ["N", 0.8333, 1.0, 0.2215], ["N", 0.6667, 0.1667, 0.2215], ["N", 0.8333, 0.5, 0.2215], ["N", 0.0, 0.8333, 0.2215], ["N", 1.0, 0.3333, 0.2215], ["H", 0.3333, 1.0, 0.242], ["H", 0.1667, 0.1667, 0.242], ["H", 0.3333, 0.5, 0.242], ["H", 0.5, 0.8333, 0.242], ["H", 0.6667, 0.6667, 0.242], ["H", 0.6667, 0.1667, 0.242], ["H", 0.8333, 0.5, 0.242], ["H", 0.0, 0.8333, 0.242], ["H", 1.0, 0.3333, 0.242], ["O", 0.8451, 0.0356, 0.9154], ["N", 0.0537, 0.4673, 0.9624], ["O", 0.4909, 0.1416, 0.8409], ["N", 0.7356, 0.3691, 0.8578], ["N", 0.3162, 0.2762, 0.7144], ["O", 0.1164, 0.1456, 0.6788], ["O", 0.7513, 0.099, 0.8751], ["P", 0.8834, 0.0213, 0.6116], ["P", 0.7167, 0.9815, 0.8968], ["N", 0.7672, 0.4137, 0.6575], ["P", 0.6474, 0.2991, 0.9331], ["O", 0.7506, 0.601, 0.8771], ["Al", 0.9332, 0.3054, 0.944], ["O", 0.342, 0.9, 0.9276], ["O", 0.5153, 0.2354, 0.6427], ["N", 0.1685, 0.5554, 0.6477], ["Al", 0.2016, 0.0136, 0.7773], ["O", 0.2908, 0.0992, 0.7489], ["O", 0.7181, 0.4133, 0.7575], ["P", 0.6863, 0.3123, 0.7336], ["P", 0.7986, 0.0847, 0.8449], ["Al", 0.6037, 0.4314, 0.7792], ["P", 0.1762, 0.5702, 0.6168], ["P", 0.7446, 0.0791, 0.7443], ["O", 0.7317, 0.9081, 0.6018], ["O", 0.8713, 0.6398, 0.686], ["O", 0.2104, 0.3459, 0.8831], ["O", 0.7877, 0.665, 0.6002], ["O", 0.7751, 0.4035, 0.7086], ["O", 0.6705, 0.6001, 0.7907], ["O", 0.7557, 0.7465, 0.924], ["O", 0.608, 0.4683, 0.6884], ["N", 0.9112, 0.0418, 0.6426], ["O", 0.52, 0.0525, 0.6697], ["P", 0.33, 0.7298, 0.7202], ["P", 0.2693, 0.2384, 0.9437], ["Al", 0.8701, 0.0008, 0.9479], ["P", 0.4621, 0.1481, 0.8081], ["P", 0.6886, 0.3235, 0.6338], ["O", 0.7088, 0.863, 0.8799], ["O", 0.3057, 0.0958, 0.8058], ["O", 0.8138, 0.6693, 0.9658], ["O", 0.7202, 0.2341, 0.6167], ["N", 0.2467, 0.6133, 0.6982], ["N", 0.5582, 0.3249, 0.8113], ["P", 0.6855, 0.7379, 0.8005], ["P", 0.3996, 0.2419, 0.7372], ["N", 0.6759, 0.4088, 0.9112], ["P", 0.8103, 0.9015, 0.7128], ["N", 0.5462, 0.5832, 0.9586], ["N", 0.0964, 0.8606, 0.9179], ["O", 0.6584, 0.4099, 0.6081], ["O", 0.1319, 0.8359, 0.7745], ["P", 0.2008, 0.8048, 0.9094], ["P", 0.6501, 0.5524, 0.6121], ["Al", 0.5016, 0.5015, 0.6674], ["O", 0.4149, 0.5947, 0.6646], ["O", 0.7305, 0.8479, 0.9651], ["N", 0.2849, 0.2902, 0.9738], ["O", 0.0665, 0.9252, 0.6535], ["O", 0.1335, 0.2203, 0.9296], ["N", 0.527, 0.2298, 0.7256], ["O", 0.1476, 0.6581, 0.9259], ["O", 0.0541, 0.0387, 0.7798], ["P", 0.1872, 0.7343, 0.7685], ["O", 0.7668, 0.2711, 0.9391], ["P", 0.5016, 0.9958, 0.9312], ["O", 0.5185, 0.5223, 0.5968], ["O", 0.0074, 0.9673, 0.9577], ["O", 0.9309, 0.9407, 0.7361], ["P", 0.4245, 0.1001, 0.6582], ["O", 0.3198, 0.987, 0.6384], ["P", 0.76, 0.494, 0.6847], ["O", 0.1916, 0.855, 0.5983], ["P", 0.6834, 0.4421, 0.8799], ["P", 0.1514, 0.3531, 0.9085], ["P", 0.2765, 0.226, 0.6854], ["O", 0.3814, 0.7949, 0.6594], ["O", 0.5097, 0.597, 0.8983], ["O", 0.6071, 0.3284, 0.9613], ["O", 0.3339, 0.8023, 0.7819], ["O", 0.7892, 0.0329, 0.717], ["O", 0.6896, 0.7644, 0.7171], ["P", 0.1193, 0.9322, 0.9456], ["P", 0.5068, 0.8998, 0.6791], ["O", 0.9463, 0.1307, 0.8432], ["O", 0.6206, 0.9542, 0.7562], ["O", 0.3924, 0.3329, 0.9263], ["O", 0.3474, 0.3347, 0.6634], ["O", 0.2289, 0.7945, 0.8815], ["O", 0.6293, 0.5726, 0.641], ["P", 0.322, 0.9891, 0.607], ["O", 0.6851, 0.0413, 0.8259], ["N", 0.754, 0.2183, 0.7402], ["O", 0.9874, 0.9829, 0.598], ["O", 0.7386, 0.7822, 0.8278], ["O", 0.3225, 0.1229, 0.5982], ["O", 0.2557, 0.088, 0.9442], ["O", 0.5236, 0.1463, 0.924], ["O", 0.4462, 0.3514, 0.7603], ["O", 0.8977, 0.9278, 0.6874], ["P", 0.2978, 0.6307, 0.6684], ["O", 0.0324, 0.5151, 0.6028], ["O", 0.5305, 0.9976, 0.9614], ["O", 0.8738, 0.0951, 0.7638], ["N", 0.2524, 0.4891, 0.9284], ["O", 0.3997, 0.6853, 0.7418], ["O", 0.5541, 0.7421, 0.7929], ["O", 0.0905, 0.5879, 0.7749], ["Al", 0.6785, 0.6977, 0.8902], ["O", 0.3302, 0.1118, 0.679], ["P", 0.9174, 0.9807, 0.7657], ["P", 0.7044, 0.6967, 0.9523], ["Al", 0.4791, 0.7997, 0.7693], ["O", 0.003, 0.3276, 0.9118], ["O", 0.3114, 0.6784, 0.9634], ["P", 0.9984, 0.0027, 0.6619], ["O", 0.152, 0.8562, 0.9672], ["O", 0.222, 0.759, 0.7362], ["O", 0.6411, 0.9143, 0.6716], ["O", 0.5216, 0.0916, 0.7891], ["O", 0.914, 0.1636, 0.5984], ["O", 0.8968, 0.1551, 0.9647], ["N", 0.31, 0.6255, 0.6003], ["O", 0.5262, 0.37, 0.8653], ["Al", 0.4364, 0.5152, 0.9269], ["P", 0.5879, 0.3085, 0.8427], ["N", 0.5838, 0.9481, 0.9133], ["P", 0.1914, 0.5735, 0.9454], ["O", 0.8024, 0.8481, 0.7786], ["N", 0.4469, 0.8768, 0.7081], ["O", 0.4573, 0.9923, 0.599]]}, "structure_after_r2scan": {"lattice_angstrom": [[9.567, 5.524, 0.0], [-9.567, 5.524, 0.0], [0.0, 0.0, 49.794]], "sites_fractional": [["Ga", 0.0054, 0.5033, 0.5658], ["Ga", 0.1653, 0.8306, 0.5608], ["Ga", 0.9982, 0.998, 0.5631], ["Ga", 0.1674, 0.3344, 0.5579], ["Ga", 0.3312, 0.6643, 0.5659], ["Ga", 0.3335, 0.1629, 0.5623], ["Ga", 0.5043, 0.5069, 0.5623], ["Ga", 0.6738, 0.8384, 0.5663], ["Ga", 0.4971, 0.9961, 0.5632], ["Ga", 0.6708, 0.3275, 0.5676], ["Ga", 0.8286, 0.6662, 0.5653], ["Ga", 0.8361, 0.1617, 0.5653], ["N", 0.1662, 0.6647, 0.5501], ["N", 0.3335, 0.9986, 0.5485], ["N", 0.168, 0.1667, 0.5506], ["N", 0.3351, 0.4996, 0.55], ["N", 0.5015, 0.8302, 0.5526], ["N", 0.505, 0.3342, 0.5532], ["N", 0.6709, 0.6728, 0.5499], ["N", 0.8348, 0.0003, 0.5494], ["N", 0.6684, 0.1636, 0.5523], ["N", 0.8338, 0.4983, 0.5536], ["N", 0.9965, 0.8295, 0.5511], ["N", 0.999, 0.3342, 0.5515], ["Ga", 0.1667, 0.6658, 0.5114], ["Ga", 0.3338, 0.9994, 0.5103], ["Ga", 0.1665, 0.1653, 0.5108], ["Ga", 0.3349, 0.5018, 0.5107], ["Ga", 0.501, 0.8326, 0.5126], ["Ga", 0.5019, 0.3339, 0.5123], ["Ga", 0.6686, 0.6694, 0.5114], ["Ga", 0.8325, 0.9996, 0.5113], ["Ga", 0.667, 0.1663, 0.5123], ["Ga", 0.8334, 0.5001, 0.5129], ["Ga", 0.9985, 0.8322, 0.5116], ["Ga", 0.9978, 0.3333, 0.5114], ["N", 0.0, 0.5, 0.4985], ["N", 0.1667, 0.8333, 0.4985], ["N", 0.0, 0.0, 0.4985], ["N", 0.1667, 0.3333, 0.4985], ["N", 0.3333, 0.6667, 0.4985], ["N", 0.3333, 0.1667, 0.4985], ["N", 0.5, 0.5, 0.4985], ["N", 0.6667, 0.8333, 0.4985], ["N", 0.5, 0.0, 0.4985], ["N", 0.6667, 0.3333, 0.4985], ["N", 0.8333, 0.6667, 0.4985], ["N", 0.8333, 0.1667, 0.4985], ["Ga", 0.0, 0.5, 0.4592], ["Ga", 0.1667, 0.8333, 0.4592], ["Ga", 0.0, 0.0, 0.4592], ["Ga", 0.1667, 0.3333, 0.4592], ["Ga", 0.3333, 0.6667, 0.4592], ["Ga", 0.3333, 0.1667, 0.4592], ["Ga", 0.5, 0.5, 0.4592], ["Ga", 0.6667, 0.8333, 0.4592], ["Ga", 0.5, 0.0, 0.4592], ["Ga", 0.6667, 0.3333, 0.4592], ["Ga", 0.8333, 0.6667, 0.4592], ["Ga", 0.8333, 0.1667, 0.4592], ["N", 0.1667, 0.6667, 0.4463], ["N", 0.3333, 1.0, 0.4463], ["N", 0.1667, 0.1667, 0.4463], ["N", 0.3333, 0.5, 0.4463], ["N", 0.5, 0.8333, 0.4463], ["N", 0.5, 0.3333, 0.4463], ["N", 0.6667, 0.6667, 0.4463], ["N", 0.8333, 1.0, 0.4463], ["N", 0.6667, 0.1667, 0.4463], ["N", 0.8333, 0.5, 0.4463], ["N", 0.0, 0.8333, 0.4463], ["N", 1.0, 0.3333, 0.4463], ["Ga", 0.1667, 0.6667, 0.407], ["Ga", 0.3333, 1.0, 0.407], ["Ga", 0.1667, 0.1667, 0.407], ["Ga", 0.3333, 0.5, 0.407], ["Ga", 0.5, 0.8333, 0.407], ["Ga", 0.5, 0.3333, 0.407], ["Ga", 0.6667, 0.6667, 0.407], ["Ga", 0.8333, 1.0, 0.407], ["Ga", 0.6667, 0.1667, 0.407], ["Ga", 0.8333, 0.5, 0.407], ["Ga", 0.0, 0.8333, 0.407], ["Ga", 1.0, 0.3333, 0.407], ["N", 0.0, 0.5, 0.3941], ["N", 0.1667, 0.8333, 0.3941], ["N", 0.0, 0.0, 0.3941], ["N", 0.1667, 0.3333, 0.3941], ["N", 0.3333, 0.6667, 0.3941], ["N", 0.3333, 0.1667, 0.3941], ["N", 0.5, 0.5, 0.3941], ["N", 0.6667, 0.8333, 0.3941], ["N", 0.5, 0.0, 0.3941], ["N", 0.6667, 0.3333, 0.3941], ["N", 0.8333, 0.6667, 0.3941], ["N", 0.8333, 0.1667, 0.3941], ["Ga", 0.0, 0.5, 0.3548], ["Ga", 0.1667, 0.8333, 0.3548], ["Ga", 0.0, 0.0, 0.3548], ["Ga", 0.1667, 0.3333, 0.3548], ["Ga", 0.3333, 0.6667, 0.3548], ["Ga", 0.3333, 0.1667, 0.3548], ["Ga", 0.5, 0.5, 0.3548], ["Ga", 0.6667, 0.8333, 0.3548], ["Ga", 0.5, 0.0, 0.3548], ["Ga", 0.6667, 0.3333, 0.3548], ["Ga", 0.8333, 0.6667, 0.3548], ["Ga", 0.8333, 0.1667, 0.3548], ["N", 0.1667, 0.6667, 0.342], ["N", 0.3333, 1.0, 0.342], ["N", 0.1667, 0.1667, 0.342], ["N", 0.3333, 0.5, 0.342], ["N", 0.5, 0.8333, 0.342], ["N", 0.5, 0.3333, 0.342], ["N", 0.6667, 0.6667, 0.342], ["N", 0.8333, 1.0, 0.342], ["N", 0.6667, 0.1667, 0.342], ["N", 0.8333, 0.5, 0.342], ["N", 0.0, 0.8333, 0.342], ["N", 1.0, 0.3333, 0.342], ["H", 0.3333, 1.0, 0.3215], ["H", 0.1667, 0.1667, 0.3215], ["H", 0.3333, 0.5, 0.3215], ["H", 0.5, 0.8333, 0.3215], ["H", 0.6667, 0.6667, 0.3215], ["H", 0.6667, 0.1667, 0.3215], ["H", 0.8333, 0.5, 0.3215], ["H", 0.0, 0.8333, 0.3215], ["H", 1.0, 0.3333, 0.3215], ["Ga", 0.0091, 0.4965, 0.9978], ["Ga", 0.1681, 0.8387, 0.0029], ["Ga", 0.9986, 0.994, 0.0037], ["Ga", 0.1736, 0.3277, 0.9991], ["Ga", 0.3317, 0.6676, 0.0002], ["Ga", 0.3295, 0.1827, 1.0], ["Ga", 0.497, 0.5033, 0.9935], ["Ga", 0.6668, 0.8305, 0.0018], ["Ga", 0.5003, 0.0018, 0.9985], ["Ga", 0.6606, 0.3316, 0.9971], ["Ga", 0.8286, 0.6613, 0.0011], ["Ga", 0.8406, 0.1651, 0.0004], ["N", 0.1658, 0.6693, 0.0128], ["N", 0.3388, 0.0115, 0.0117], ["N", 0.1575, 0.1574, 0.0158], ["N", 0.3348, 0.5025, 0.0116], ["N", 0.5003, 0.8351, 0.0118], ["N", 0.5031, 0.3418, 0.0118], ["N", 0.6626, 0.6629, 0.0132], ["N", 0.8326, 0.9969, 0.0136], ["N", 0.6706, 0.1681, 0.0104], ["N", 0.8357, 0.4942, 0.0101], ["N", 0.995, 0.8273, 0.014], ["N", 0.0057, 0.3303, 0.0129], ["Ga", 0.166, 0.6659, 0.0522], ["Ga", 0.3353, 0.0033, 0.0517], ["Ga", 0.166, 0.1662, 0.0538], ["Ga", 0.3348, 0.5002, 0.0511], ["Ga", 0.4997, 0.8335, 0.0519], ["Ga", 0.5012, 0.3362, 0.0512], ["Ga", 0.6647, 0.6646, 0.0519], ["Ga", 0.8333, 0.0, 0.053], ["Ga", 0.6673, 0.1676, 0.0511], ["Ga", 0.8337, 0.4982, 0.051], ["Ga", 0.9988, 0.8322, 0.0532], ["Ga", 0.0017, 0.3332, 0.0519], ["N", 0.0, 0.5, 0.065], ["N", 0.1667, 0.8333, 0.065], ["N", 0.0, 0.0, 0.065], ["N", 0.1667, 0.3333, 0.065], ["N", 0.3333, 0.6667, 0.065], ["N", 0.3333, 0.1667, 0.065], ["N", 0.5, 0.5, 0.065], ["N", 0.6667, 0.8333, 0.065], ["N", 0.5, 0.0, 0.065], ["N", 0.6667, 0.3333, 0.065], ["N", 0.8333, 0.6667, 0.065], ["N", 0.8333, 0.1667, 0.065], ["Ga", 0.0, 0.5, 0.1043], ["Ga", 0.1667, 0.8333, 0.1043], ["Ga", 0.0, 0.0, 0.1043], ["Ga", 0.1667, 0.3333, 0.1043], ["Ga", 0.3333, 0.6667, 0.1043], ["Ga", 0.3333, 0.1667, 0.1043], ["Ga", 0.5, 0.5, 0.1043], ["Ga", 0.6667, 0.8333, 0.1043], ["Ga", 0.5, 0.0, 0.1043], ["Ga", 0.6667, 0.3333, 0.1043], ["Ga", 0.8333, 0.6667, 0.1043], ["Ga", 0.8333, 0.1667, 0.1043], ["N", 0.1667, 0.6667, 0.1172], ["N", 0.3333, 1.0, 0.1172], ["N", 0.1667, 0.1667, 0.1172], ["N", 0.3333, 0.5, 0.1172], ["N", 0.5, 0.8333, 0.1172], ["N", 0.5, 0.3333, 0.1172], ["N", 0.6667, 0.6667, 0.1172], ["N", 0.8333, 1.0, 0.1172], ["N", 0.6667, 0.1667, 0.1172], ["N", 0.8333, 0.5, 0.1172], ["N", 0.0, 0.8333, 0.1172], ["N", 1.0, 0.3333, 0.1172], ["Ga", 0.1667, 0.6667, 0.1565], ["Ga", 0.3333, 1.0, 0.1565], ["Ga", 0.1667, 0.1667, 0.1565], ["Ga", 0.3333, 0.5, 0.1565], ["Ga", 0.5, 0.8333, 0.1565], ["Ga", 0.5, 0.3333, 0.1565], ["Ga", 0.6667, 0.6667, 0.1565], ["Ga", 0.8333, 1.0, 0.1565], ["Ga", 0.6667, 0.1667, 0.1565], ["Ga", 0.8333, 0.5, 0.1565], ["Ga", 0.0, 0.8333, 0.1565], ["Ga", 1.0, 0.3333, 0.1565], ["N", 0.0, 0.5, 0.1693], ["N", 0.1667, 0.8333, 0.1693], ["N", 0.0, 0.0, 0.1693], ["N", 0.1667, 0.3333, 0.1693], ["N", 0.3333, 0.6667, 0.1693], ["N", 0.3333, 0.1667, 0.1693], ["N", 0.5, 0.5, 0.1693], ["N", 0.6667, 0.8333, 0.1693], ["N", 0.5, 0.0, 0.1693], ["N", 0.6667, 0.3333, 0.1693], ["N", 0.8333, 0.6667, 0.1693], ["N", 0.8333, 0.1667, 0.1693], ["Ga", 0.0, 0.5, 0.2086], ["Ga", 0.1667, 0.8333, 0.2086], ["Ga", 0.0, 0.0, 0.2086], ["Ga", 0.1667, 0.3333, 0.2086], ["Ga", 0.3333, 0.6667, 0.2086], ["Ga", 0.3333, 0.1667, 0.2086], ["Ga", 0.5, 0.5, 0.2086], ["Ga", 0.6667, 0.8333, 0.2086], ["Ga", 0.5, 0.0, 0.2086], ["Ga", 0.6667, 0.3333, 0.2086], ["Ga", 0.8333, 0.6667, 0.2086], ["Ga", 0.8333, 0.1667, 0.2086], ["N", 0.1667, 0.6667, 0.2215], ["N", 0.3333, 1.0, 0.2215], ["N", 0.1667, 0.1667, 0.2215], ["N", 0.3333, 0.5, 0.2215], ["N", 0.5, 0.8333, 0.2215], ["N", 0.5, 0.3333, 0.2215], ["N", 0.6667, 0.6667, 0.2215], ["N", 0.8333, 1.0, 0.2215], ["N", 0.6667, 0.1667, 0.2215], ["N", 0.8333, 0.5, 0.2215], ["N", 0.0, 0.8333, 0.2215], ["N", 1.0, 0.3333, 0.2215], ["H", 0.3333, 1.0, 0.242], ["H", 0.1667, 0.1667, 0.242], ["H", 0.3333, 0.5, 0.242], ["H", 0.5, 0.8333, 0.242], ["H", 0.6667, 0.6667, 0.242], ["H", 0.6667, 0.1667, 0.242], ["H", 0.8333, 0.5, 0.242], ["H", 0.0, 0.8333, 0.242], ["H", 1.0, 0.3333, 0.242], ["O", 0.8382, 0.045, 0.9148], ["N", 0.056, 0.4603, 0.9625], ["O", 0.4618, 0.1377, 0.842], ["N", 0.7204, 0.3543, 0.8578], ["N", 0.3012, 0.2796, 0.7134], ["O", 0.1147, 0.1648, 0.6741], ["O", 0.7153, 0.0976, 0.8773], ["P", 0.8682, 0.016, 0.6134], ["P", 0.706, 0.9796, 0.8967], ["N", 0.7479, 0.3947, 0.6547], ["P", 0.6432, 0.2926, 0.9327], ["O", 0.7537, 0.5967, 0.8774], ["Al", 0.932, 0.3012, 0.9431], ["O", 0.3323, 0.8978, 0.9263], ["O", 0.4968, 0.2088, 0.6384], ["N", 0.1546, 0.5457, 0.6489], ["Al", 0.1787, 0.012, 0.7779], ["O", 0.2591, 0.0957, 0.7485], ["O", 0.695, 0.3968, 0.755], ["P", 0.6546, 0.2857, 0.7327], ["P", 0.8014, 0.1451, 0.8492], ["Al", 0.5884, 0.4194, 0.7782], ["P", 0.1661, 0.5641, 0.6183], ["P", 0.6985, 0.0434, 0.7469], ["O", 0.7256, 0.89, 0.6023], ["O", 0.8713, 0.6086, 0.6868], ["O", 0.2086, 0.3537, 0.8818], ["O", 0.7843, 0.657, 0.6023], ["O", 0.7423, 0.3613, 0.7062], ["O", 0.6611, 0.5925, 0.789], ["O", 0.749, 0.7512, 0.9225], ["O", 0.603, 0.4607, 0.6864], ["N", 0.8906, 0.0327, 0.6444], ["O", 0.4945, 0.0447, 0.6722], ["P", 0.3054, 0.7234, 0.7225], ["P", 0.2639, 0.2427, 0.9418], ["Al", 0.8607, 0.9964, 0.9463], ["P", 0.4311, 0.1396, 0.8091], ["P", 0.6541, 0.3368, 0.6305], ["O", 0.7107, 0.8724, 0.8788], ["O", 0.279, 0.1053, 0.8064], ["O", 0.8091, 0.6693, 0.9645], ["O", 0.6961, 0.2919, 0.6044], ["N", 0.2107, 0.6127, 0.7002], ["N", 0.5457, 0.3156, 0.8108], ["P", 0.6491, 0.7036, 0.805], ["P", 0.3743, 0.235, 0.7368], ["N", 0.6671, 0.4006, 0.9109], ["P", 0.7795, 0.8776, 0.7124], ["N", 0.542, 0.5821, 0.9568], ["N", 0.083, 0.8526, 0.9183], ["O", 0.5893, 0.4231, 0.6162], ["O", 0.1208, 0.8362, 0.7785], ["P", 0.187, 0.7966, 0.9097], ["P", 0.6391, 0.5852, 0.6157], ["Al", 0.5086, 0.5302, 0.6713], ["O", 0.3949, 0.5953, 0.6714], ["O", 0.7254, 0.8472, 0.9647], ["N", 0.2795, 0.2845, 0.9726], ["O", 0.0441, 0.919, 0.6576], ["O", 0.128, 0.2294, 0.9287], ["N", 0.4948, 0.2118, 0.7248], ["O", 0.136, 0.6561, 0.9281], ["O", 0.0203, 0.018, 0.778], ["P", 0.1595, 0.724, 0.7712], ["O", 0.7658, 0.2709, 0.9396], ["P", 0.4918, 0.9864, 0.9311], ["O", 0.5274, 0.5806, 0.5966], ["O", 0.0028, 0.9705, 0.9572], ["O", 0.8485, 0.8707, 0.7416], ["P", 0.4055, 0.0909, 0.658], ["O", 0.2995, 0.9733, 0.6387], ["P", 0.7485, 0.4709, 0.6839], ["O", 0.1817, 0.8445, 0.5981], ["P", 0.6776, 0.4375, 0.8796], ["P", 0.1487, 0.3619, 0.9069], ["P", 0.2721, 0.2408, 0.6836], ["O", 0.3561, 0.7885, 0.6613], ["O", 0.5114, 0.5986, 0.895], ["O", 0.5971, 0.317, 0.9609], ["O", 0.2957, 0.7616, 0.7868], ["O", 0.7307, 0.985, 0.7199], ["O", 0.6748, 0.737, 0.7044], ["P", 0.1159, 0.9368, 0.9447], ["P", 0.4845, 0.8912, 0.6808], ["O", 0.9452, 0.1791, 0.853], ["O", 0.5816, 0.9233, 0.7615], ["O", 0.3865, 0.3374, 0.9246], ["O", 0.3564, 0.3543, 0.6631], ["O", 0.2076, 0.7756, 0.8819], ["O", 0.6275, 0.6279, 0.6435], ["P", 0.3089, 0.9794, 0.6074], ["O", 0.7123, 0.1209, 0.8261], ["N", 0.7083, 0.1818, 0.7411], ["O", 0.9883, 0.0019, 0.5994], ["O", 0.671, 0.708, 0.8345], ["O", 0.3047, 0.1099, 0.5981], ["O", 0.2463, 0.0917, 0.9398], ["O", 0.5235, 0.1391, 0.9229], ["O", 0.4292, 0.3451, 0.7599], ["O", 0.9091, 0.9664, 0.6943], ["P", 0.2744, 0.6268, 0.6717], ["O", 0.0239, 0.5058, 0.6033], ["O", 0.5151, 0.9905, 0.9615], ["O", 0.8348, 0.0667, 0.7644], ["N", 0.2535, 0.4982, 0.9265], ["O", 0.3699, 0.6672, 0.7432], ["O", 0.5188, 0.7055, 0.7959], ["O", 0.0462, 0.5793, 0.7737], ["Al", 0.671, 0.6968, 0.8815], ["O", 0.3163, 0.1203, 0.6767], ["P", 0.8721, 0.9491, 0.7693], ["P", 0.7006, 0.6977, 0.9504], ["Al", 0.4403, 0.764, 0.773], ["O", 0.001, 0.338, 0.9106], ["O", 0.3099, 0.6785, 0.9633], ["P", 0.986, 0.0074, 0.6648], ["O", 0.1624, 0.8788, 0.9674], ["O", 0.2117, 0.7662, 0.7399], ["O", 0.6176, 0.911, 0.6711], ["O", 0.4728, 0.0635, 0.7909], ["O", 0.8743, 0.1504, 0.6008], ["O", 0.8921, 0.1509, 0.9643], ["N", 0.2998, 0.6242, 0.6016], ["O", 0.5228, 0.3765, 0.8647], ["Al", 0.4375, 0.5212, 0.9238], ["P", 0.5727, 0.3014, 0.8425], ["N", 0.5728, 0.9302, 0.9149], ["P", 0.1901, 0.5734, 0.9453], ["O", 0.779, 0.8509, 0.7918], ["N", 0.43, 0.8662, 0.7102], ["O", 0.4472, 0.9881, 0.5993]]}, "definitions": "The barrier for holes is the channel's valence edge less the insulator's, and that for electrons is the insulator's conduction edge less the channel's. By our own rule, the glass's valence edge passes over one filled level for every 20 anions, which in oxides usually puts it 0.2 to 0.7 eV under the highest, and with nitrogen can put it further. Its conduction edge passes over up to as many empty levels that are spread over fewer than ten atoms.", "notes_on_the_results": {"why_null": "Most of this design's stacks have no gap, so charge can cross their interfaces and pin the line-up. The mean barriers are left null, as are those of each stack with no gap."}, "run_times": ["r²SCAN and HSE06 on the channel's crystal (4 atoms): 11 s on 16 vCPUs (Intel Xeon).", "melt, quench and vibrations of the glass with PET-MAD, 6 runs (108 atoms): 1,962 to 2,296 s each on 4 vCPUs (AMD EPYC).", "r²SCAN relaxation of the glass in the DFT code, 6 runs (108 atoms): 320 to 1,311 s each on 16 vCPUs (AMD EPYC, Intel Xeon).", "levels of the glass in the DFT code, once with HSE06 and twice with dielectric-dependent PBE0, 6 runs (108 atoms): 285 to 756 s each on 16 vCPUs (Intel Xeon).", "melt and quench of the insulator on the channel with PET-MAD, 10 runs (300 atoms): 749 to 3,875 s each on 16 vCPUs (AMD EPYC, Intel Xeon).", "r²SCAN relaxation of the stack in the DFT code, 10 runs (390 atoms): 839 to 1,822 s each on 16 vCPUs (Intel Xeon)."]}